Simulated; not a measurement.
{"formula": "Ag6Zn6Bi", "space_group": "Immm", "property": "orbital make-up of the electronic states", "method": {"name": "r²SCAN, with Löwdin's projections of the states", "program": "our DFT code", "known_error": "In our tests on 61 crystals, our DFT code and VASP agreed within 0.05 eV on a centre and 1 point on a share nine times in ten, but another choice of orbitals often changes a share by 10 to 60% of itself, and typically moves a centre by 0.1 eV, or by 0.3 for an early metal's d and 0.7 for a metal's p."}, "notes": ["Our DFT code projects the states on free atoms' orbitals, made orthogonal by Löwdin's method, and our own script averages over energy, so counts and shares are approximate.", "A shell's centre is the mean energy of the middle 80% of its filled states, over all its element's atoms, and its marks are the means around their 10% and 90% points. Its count includes its share of the bonds, so a formally empty shell has one too.", "In our tests against measurement (in arXiv:1505.05245 and arXiv:2007.11150), r²SCAN put the d states of Zn and Cd 1.6 to 3.2 eV too high.", "Energies are from the Fermi level, and states are counted down to −12 eV, or −17 for Zn 3d, Bi 6s and Bi 6p. A shell may have gaps between its marks, so its centre is a mean and needn't be a level. Weight in a distant band can pull a mark far out, and the centre too.", "Densities of states are of both spins, and are converged to about 5%, except beside narrow peaks and in dips. Those at the Fermi level are averaged over about 0.1 eV, so beside a steep edge they take in its tail.", "These states are calculated without spin–orbit coupling, which would split Bi 6p."], "caution": "Some of these results are doubtful; see the notes after them.", "values": {"filled_shells": {"Ag 4d": {"electrons_per_atom": 9.9, "centre_eV": -5.13, "lower_mark_eV": -6.3, "upper_mark_eV": -4.0}, "Zn 3d": {"electrons_per_atom": 10.0, "centre_eV": -7.81, "lower_mark_eV": -8.3, "upper_mark_eV": -7.2}, "Bi 6s": {"electrons_per_atom": 2.0, "centre_eV": -11.08, "lower_mark_eV": -11.9, "upper_mark_eV": -5.0}, "Bi 6p": {"electrons_per_atom": 3.9, "centre_eV": -3.14, "lower_mark_eV": -6.9, "upper_mark_eV": -0.7}}, "states_at_the_fermi_level_per_eV_per_atom": 0.26, "mean_states_per_eV_per_atom_in_ranges_from_the_fermi_level": {"−1.5 to 0 eV": 0.29, "−0.3 to 0 eV": 0.28, "0 to 0.3 eV": 0.21, "0 to 1.5 eV": 0.22}, "shares_at_the_fermi_level_percent": {"Bi 6p": 11, "Ag 4d": 5, "Zn 3d": 1, "Bi 6s": 1, "the rest": 83}, "states_at_the_fermi_level_per_eV_per_atom_of_its_element": {"Ag 4d": 0.029, "Zn 3d": 0.005, "Bi 6s": 0.023, "Bi 6p": 0.36}}, "structure": {"cell": {"a": 5.188, "b": 9.029, "c": 9.337}, "sites": [["Ag", "4g", 0, 0.3483, 0], ["Ag", "4h", 0, 0.3008, 0.5], ["Ag", "4i", 0, 0, 0.3509], ["Zn", "4j", 0.5, 0, 0.2361], ["Zn", "8k", 0.25, 0.25, 0.25], ["Bi", "2a", 0, 0, 0]], "relaxed_in": "r²SCAN", "starting_structure": "a calculated one from the Alexandria database"}, "ground_state": {"method": "r²SCAN", "program": "our DFT code", "energy_above_hull_meV_per_atom": 31, "magnetic_order": "none"}, "notes_on_the_results": {"notes": ["Within 1.5 eV of the Fermi level the density of states, per eV and atom and averaged over about 0.1 eV, is highest (0.36) at +1.45 eV. Within 1.5 eV of the Fermi level it is lowest (0.12) at +0.45 eV.", "The rest of the states lies in shells that aren't named, such as most elements' outer s, or in no orbital, as between the atoms. At the Fermi level it is so large that the named shells are a poor description. Most metals' empty p shells aren't projected on, so their neighbours' counts and shares take in part of that weight."]}, "run_times": {"this_property": ["Our DFT code, r²SCAN single point with density of states (13 atoms, 8×8×8 k-mesh, 15×15×15 k-mesh for the density of states): 69 s on 16 vCPUs (Intel Xeon)."]}}